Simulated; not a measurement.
{"formula": "Pt2AuBi8", "space_group": "C2/m", "property": "orbital make-up of the electronic states", "method": {"name": "r²SCAN+rVV10, with Löwdin's projections of the states", "program": "our DFT code", "known_error": "In our tests on 61 crystals, our DFT code and VASP agreed within 0.05 eV on a centre and 1 point on a share nine times in ten, but another choice of orbitals often changes a share by 10 to 60% of itself, and typically moves a centre by 0.1 eV, or by 0.3 for an early metal's d and 0.7 for a metal's p."}, "notes": ["Our DFT code projects the states on free atoms' orbitals, made orthogonal by Löwdin's method, and our own script averages over energy, so counts and shares are approximate.", "A shell's centre is the mean energy of the middle 80% of its filled states, over all its element's atoms, and its marks are the means around their 10% and 90% points. Its count includes its share of the bonds, so a formally empty shell has one too.", "Energies are from the Fermi level, and states are counted down to −12 eV, or −17 for Bi 6s and Bi 6p. A shell may have gaps between its marks, so its centre is a mean and needn't be a level. Weight in a distant band can pull a mark far out, and the centre too.", "Densities of states are of both spins, and are converged to about 5%, except beside narrow peaks and in dips. Those at the Fermi level are averaged over about 0.1 eV, so beside a steep edge they take in its tail.", "The rest of the states lies in shells that aren't named, such as most elements' outer s, or in no orbital, as between the atoms. Most metals' empty p shells aren't projected on, so their neighbours' counts and shares take in part of that weight.", "These states are calculated without spin–orbit coupling, which would split Au 5d, Bi 6p and Pt 5d."], "values": {"filled_shells": {"Pt 5d": {"electrons_per_atom": 9.0, "centre_eV": -3.53, "lower_mark_eV": -5.2, "upper_mark_eV": -1.8}, "Au 5d": {"electrons_per_atom": 9.6, "centre_eV": -4.98, "lower_mark_eV": -6.0, "upper_mark_eV": -3.1}, "Bi 6s": {"electrons_per_atom": 1.9, "centre_eV": -10.93, "lower_mark_eV": -12.5, "upper_mark_eV": -5.6}, "Bi 6p": {"electrons_per_atom": 3.1, "centre_eV": -2.93, "lower_mark_eV": -6.8, "upper_mark_eV": -0.5}}, "states_at_the_fermi_level_per_eV_per_atom": 0.46, "mean_states_per_eV_per_atom_in_ranges_from_the_fermi_level": {"−1.5 to 0 eV": 0.57, "−0.3 to 0 eV": 0.5, "0 to 0.3 eV": 0.41, "0 to 1.5 eV": 0.49}, "shares_at_the_fermi_level_percent": {"Bi 6p": 78, "Pt 5d": 9, "Bi 6s": 5, "Au 5d": 2, "the rest": 6}, "states_at_the_fermi_level_per_eV_per_atom_of_its_element": {"Pt 5d": 0.21, "Au 5d": 0.1, "Bi 6s": 0.033, "Bi 6p": 0.49}}, "structure": {"cell": {"a": 11.525, "b": 8.243, "c": 6.418, "beta": 93.42}, "sites": [["Pt", "4i", 0.241, 0, 0.0145], ["Au", "2a", 0, 0, 0], ["Bi", "4i", 0.1425, 0, 0.4016], ["Bi", "4i", 0.3895, 0, 0.7017], ["Bi", "8j", 0.1209, 0.2618, 0.7891]], "relaxed_in": "r²SCAN+rVV10", "starting_structure": "a calculated one from the Alexandria database"}, "ground_state": {"method": "r²SCAN+rVV10", "program": "our DFT code", "energy_above_hull_meV_per_atom": 125, "magnetic_order": "none"}, "notes_on_the_results": {"notes": ["Within 1.5 eV of the Fermi level the density of states, per eV and atom and averaged over about 0.1 eV, is highest (0.63) at −1.45 eV. Within 1.5 eV of the Fermi level it is lowest (0.40) at +0.40 eV.", "The remaining notes are on the crystal's structure and ground state.", "Spin–orbit coupling takes the ground state's density of states at the Fermi level from 0.46 to 0.55 per eV per atom."]}, "run_times": {"this_property": ["Our DFT code, r²SCAN+rVV10 single point with density of states (11 atoms, 6×6×6 k-mesh, 10×10×10 k-mesh for the density of states): 54 s on 16 vCPUs (Intel Xeon)."]}}